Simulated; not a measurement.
{"material": "amorphous Lu₀.₇Si₀.₃O₁.₆₅ on GaN", "family": "amorphous insulators on GaN and silicon carbide", "design": {"channel": "GaN", "host": "Lu", "guest": "Si", "share": 0.3, "nitrogen": 0}, "what": "one periodic stack of amorphous Lu₀.₇Si₀.₃O₁.₆₅ and GaN(0001), with two interfaces", "formula": "Ga120Lu28H18N120O75Si12", "method": "Quenched from the melt with the learned potential PET-MAD, and partly relaxed in r²SCAN with the channel's inner planes held. The barriers use this stack's line-up, HSE06 edges for the channel, and dielectric-dependent PBE0 edges for the vibrating glass. The channel is two mirrored halves, whose backs are capped with hydrogen and face each other across a gap.", "check_against_measurements": {"summary": "Barriers for holes were compared with 18 photoemission values from three groups, mostly of simple oxides on GaN. A change of insulator within one group's values was 0.63 eV off, against 1.03 eV for predicting no change, but among the metal oxides alone it was hardly better than predicting no change. Barriers for electrons failed the same check (1.6 eV off, no better than no change), and oxynitrides, the interface's own dipole and the other properties are unchecked.", "properties": {"barrier for holes": {"bar": "missed, with an error in a change of 0.63 eV, where 0.5 was allowed and predicting no change gives 1.03", "least_change_taken_as_resolved": "0.65 eV"}}, "failed": {"barrier for electrons": "an error in a change of 1.63 eV, against a bar of 0.50 and 1.60 for predicting no change"}}, "known_limit": "Against 12 measured cases on GaN and SiC, ten of this method's conduction edges were within about 0.8 eV, as often high as low. MgO's was about 3 eV too low, and that of an oxide of Al and Ti 1.5 eV too high. So a change in the barrier for electrons between insulators was no better than predicting none.", "caveats": ["By our own rule, a cell is partly crystallised if its cations' strongest Bragg peak is over half a perfect crystal's. Glassy ones have 0.15 to 0.4 of it, and some lie between.", "The hybrid's gaps of these glasses can miss those of real films by about 2 eV either way. Silica's is 9.9 eV against a measured 8.9 (Afanas'ev and Stesmans, 2000), and MgO's barriers on GaN are 2.3 eV for holes and 0.1 for electrons, against a measured 1.2 and 2.8 (Supardan and colleagues, 2019)."], "quench_ps": 13.8, "partly_crystallised": false, "strongest_bragg_peak_of_the_cations": 0.319, "barriers_ev": {"electrons": 2.076, "holes": 1.36}, "r2scan_gap_at_one_k_point_ev": 2.36, "largest_force_left_ev_angstrom": 0.065, "structure_from_learned_potential": {"lattice_angstrom": [[9.567, 5.524, 0.0], [-9.567, 5.524, 0.0], [0.0, 0.0, 44.896]], "sites_fractional": [["Ga", 0.0018, 0.506, 0.6246], ["Ga", 0.1632, 0.8343, 0.6226], ["Ga", 0.9957, 0.9954, 0.6265], ["Ga", 0.1606, 0.3279, 0.627], ["Ga", 0.332, 0.6652, 0.6233], ["Ga", 0.3239, 0.162, 0.6266], ["Ga", 0.495, 0.5004, 0.623], ["Ga", 0.6616, 0.8323, 0.6249], ["Ga", 0.4983, 0.0022, 0.6263], ["Ga", 0.6626, 0.3372, 0.6266], ["Ga", 0.8296, 0.668, 0.6219], ["Ga", 0.8324, 0.172, 0.6229], ["N", 0.1676, 0.6693, 0.6102], ["N", 0.3323, 0.0, 0.6109], ["N", 0.1588, 0.1621, 0.6109], ["N", 0.3268, 0.4937, 0.6103], ["N", 0.4983, 0.8366, 0.6105], ["N", 0.4931, 0.331, 0.6117], ["N", 0.6612, 0.6675, 0.6094], ["N", 0.8303, 0.999, 0.612], ["N", 0.6619, 0.1709, 0.6111], ["N", 0.8318, 0.4998, 0.6109], ["N", 0.9962, 0.8332, 0.6094], ["N", 0.001, 0.3391, 0.6106], ["Ga", 0.1667, 0.6668, 0.5667], ["Ga", 0.3341, 0.0007, 0.5674], ["Ga", 0.1658, 0.1662, 0.5677], ["Ga", 0.3319, 0.4982, 0.5669], ["Ga", 0.5001, 0.8344, 0.5671], ["Ga", 0.4988, 0.3323, 0.5676], ["Ga", 0.6656, 0.6671, 0.5663], ["Ga", 0.8334, 0.9993, 0.5676], ["Ga", 0.6653, 0.1673, 0.5674], ["Ga", 0.8332, 0.499, 0.5671], ["Ga", 0.9998, 0.8342, 0.5664], ["Ga", 0.0012, 0.3346, 0.5672], ["N", 0.0, 0.5, 0.5528], ["N", 0.1667, 0.8333, 0.5528], ["N", 0.0, 0.0, 0.5528], ["N", 0.1667, 0.3333, 0.5528], ["N", 0.3333, 0.6667, 0.5528], ["N", 0.3333, 0.1667, 0.5528], ["N", 0.5, 0.5, 0.5528], ["N", 0.6667, 0.8333, 0.5528], ["N", 0.5, 0.0, 0.5528], ["N", 0.6667, 0.3333, 0.5528], ["N", 0.8333, 0.6667, 0.5528], ["N", 0.8333, 0.1667, 0.5528], ["Ga", 0.0, 0.5, 0.5093], ["Ga", 0.1667, 0.8333, 0.5093], ["Ga", 0.0, 0.0, 0.5093], ["Ga", 0.1667, 0.3333, 0.5093], ["Ga", 0.3333, 0.6667, 0.5093], ["Ga", 0.3333, 0.1667, 0.5093], ["Ga", 0.5, 0.5, 0.5093], ["Ga", 0.6667, 0.8333, 0.5093], ["Ga", 0.5, 0.0, 0.5093], ["Ga", 0.6667, 0.3333, 0.5093], ["Ga", 0.8333, 0.6667, 0.5093], ["Ga", 0.8333, 0.1667, 0.5093], ["N", 0.1667, 0.6667, 0.495], ["N", 0.3333, 1.0, 0.495], ["N", 0.1667, 0.1667, 0.495], ["N", 0.3333, 0.5, 0.495], ["N", 0.5, 0.8333, 0.495], ["N", 0.5, 0.3333, 0.495], ["N", 0.6667, 0.6667, 0.495], ["N", 0.8333, 1.0, 0.495], ["N", 0.6667, 0.1667, 0.495], ["N", 0.8333, 0.5, 0.495], ["N", 0.0, 0.8333, 0.495], ["N", 1.0, 0.3333, 0.495], ["Ga", 0.1667, 0.6667, 0.4514], ["Ga", 0.3333, 1.0, 0.4514], ["Ga", 0.1667, 0.1667, 0.4514], ["Ga", 0.3333, 0.5, 0.4514], ["Ga", 0.5, 0.8333, 0.4514], ["Ga", 0.5, 0.3333, 0.4514], ["Ga", 0.6667, 0.6667, 0.4514], ["Ga", 0.8333, 1.0, 0.4514], ["Ga", 0.6667, 0.1667, 0.4514], ["Ga", 0.8333, 0.5, 0.4514], ["Ga", 0.0, 0.8333, 0.4514], ["Ga", 1.0, 0.3333, 0.4514], ["N", 0.0, 0.5, 0.4371], ["N", 0.1667, 0.8333, 0.4371], ["N", 0.0, 0.0, 0.4371], ["N", 0.1667, 0.3333, 0.4371], ["N", 0.3333, 0.6667, 0.4371], ["N", 0.3333, 0.1667, 0.4371], ["N", 0.5, 0.5, 0.4371], ["N", 0.6667, 0.8333, 0.4371], ["N", 0.5, 0.0, 0.4371], ["N", 0.6667, 0.3333, 0.4371], ["N", 0.8333, 0.6667, 0.4371], ["N", 0.8333, 0.1667, 0.4371], ["Ga", 0.0, 0.5, 0.3936], ["Ga", 0.1667, 0.8333, 0.3936], ["Ga", 0.0, 0.0, 0.3936], ["Ga", 0.1667, 0.3333, 0.3936], ["Ga", 0.3333, 0.6667, 0.3936], ["Ga", 0.3333, 0.1667, 0.3936], ["Ga", 0.5, 0.5, 0.3936], ["Ga", 0.6667, 0.8333, 0.3936], ["Ga", 0.5, 0.0, 0.3936], ["Ga", 0.6667, 0.3333, 0.3936], ["Ga", 0.8333, 0.6667, 0.3936], ["Ga", 0.8333, 0.1667, 0.3936], ["N", 0.1667, 0.6667, 0.3793], ["N", 0.3333, 1.0, 0.3793], ["N", 0.1667, 0.1667, 0.3793], ["N", 0.3333, 0.5, 0.3793], ["N", 0.5, 0.8333, 0.3793], ["N", 0.5, 0.3333, 0.3793], ["N", 0.6667, 0.6667, 0.3793], ["N", 0.8333, 1.0, 0.3793], ["N", 0.6667, 0.1667, 0.3793], ["N", 0.8333, 0.5, 0.3793], ["N", 0.0, 0.8333, 0.3793], ["N", 1.0, 0.3333, 0.3793], ["H", 0.3333, 1.0, 0.3566], ["H", 0.1667, 0.1667, 0.3566], ["H", 0.3333, 0.5, 0.3566], ["H", 0.5, 0.8333, 0.3566], ["H", 0.6667, 0.6667, 0.3566], ["H", 0.6667, 0.1667, 0.3566], ["H", 0.8333, 0.5, 0.3566], ["H", 0.0, 0.8333, 0.3566], ["H", 1.0, 0.3333, 0.3566], ["Ga", 0.9964, 0.5002, 0.9997], ["Ga", 0.163, 0.8367, 0.9985], ["Ga", 0.9935, 0.9959, 0.0024], ["Ga", 0.1662, 0.3304, 0.9976], ["Ga", 0.3292, 0.6626, 0.0001], ["Ga", 0.3292, 0.1661, 0.9993], ["Ga", 0.496, 0.4971, 0.0023], ["Ga", 0.6627, 0.829, 0.0041], ["Ga", 0.4953, 0.9998, 0.9999], ["Ga", 0.6597, 0.3295, 0.9987], ["Ga", 0.8324, 0.6645, 0.0037], ["Ga", 0.83, 0.166, 0.0003], ["N", 0.1631, 0.6681, 0.0132], ["N", 0.329, 0.9998, 0.0141], ["N", 0.1629, 0.1653, 0.0142], ["N", 0.3298, 0.4971, 0.0145], ["N", 0.4954, 0.8318, 0.0141], ["N", 0.4961, 0.3307, 0.0143], ["N", 0.6633, 0.6621, 0.0165], ["N", 0.8274, 0.9995, 0.0155], ["N", 0.6629, 0.1652, 0.0141], ["N", 0.8282, 0.494, 0.0143], ["N", 0.9972, 0.8309, 0.0157], ["N", 0.9999, 0.3338, 0.0129], ["Ga", 0.1661, 0.6673, 0.0572], ["Ga", 0.3324, 1.0, 0.0575], ["Ga", 0.167, 0.1674, 0.0576], ["Ga", 0.3324, 0.4994, 0.0579], ["Ga", 0.4987, 0.8334, 0.058], ["Ga", 0.4997, 0.3324, 0.0579], ["Ga", 0.6662, 0.6657, 0.0593], ["Ga", 0.8331, 0.0007, 0.0586], ["Ga", 0.6662, 0.1665, 0.0576], ["Ga", 0.8326, 0.4981, 0.058], ["Ga", 0.0008, 0.8334, 0.0586], ["Ga", 0.0008, 0.3336, 0.0571], ["N", 0.0, 0.5, 0.0721], ["N", 0.1667, 0.8333, 0.0721], ["N", 0.0, 0.0, 0.0721], ["N", 0.1667, 0.3333, 0.0721], ["N", 0.3333, 0.6667, 0.0721], ["N", 0.3333, 0.1667, 0.0721], ["N", 0.5, 0.5, 0.0721], ["N", 0.6667, 0.8333, 0.0721], ["N", 0.5, 0.0, 0.0721], ["N", 0.6667, 0.3333, 0.0721], ["N", 0.8333, 0.6667, 0.0721], ["N", 0.8333, 0.1667, 0.0721], ["Ga", 0.0, 0.5, 0.1157], ["Ga", 0.1667, 0.8333, 0.1157], ["Ga", 0.0, 0.0, 0.1157], ["Ga", 0.1667, 0.3333, 0.1157], ["Ga", 0.3333, 0.6667, 0.1157], ["Ga", 0.3333, 0.1667, 0.1157], ["Ga", 0.5, 0.5, 0.1157], ["Ga", 0.6667, 0.8333, 0.1157], ["Ga", 0.5, 0.0, 0.1157], ["Ga", 0.6667, 0.3333, 0.1157], ["Ga", 0.8333, 0.6667, 0.1157], ["Ga", 0.8333, 0.1667, 0.1157], ["N", 0.1667, 0.6667, 0.13], ["N", 0.3333, 1.0, 0.13], ["N", 0.1667, 0.1667, 0.13], ["N", 0.3333, 0.5, 0.13], ["N", 0.5, 0.8333, 0.13], ["N", 0.5, 0.3333, 0.13], ["N", 0.6667, 0.6667, 0.13], ["N", 0.8333, 1.0, 0.13], ["N", 0.6667, 0.1667, 0.13], ["N", 0.8333, 0.5, 0.13], ["N", 0.0, 0.8333, 0.13], ["N", 1.0, 0.3333, 0.13], ["Ga", 0.1667, 0.6667, 0.1735], ["Ga", 0.3333, 1.0, 0.1735], ["Ga", 0.1667, 0.1667, 0.1735], ["Ga", 0.3333, 0.5, 0.1735], ["Ga", 0.5, 0.8333, 0.1735], ["Ga", 0.5, 0.3333, 0.1735], ["Ga", 0.6667, 0.6667, 0.1735], ["Ga", 0.8333, 1.0, 0.1735], ["Ga", 0.6667, 0.1667, 0.1735], ["Ga", 0.8333, 0.5, 0.1735], ["Ga", 0.0, 0.8333, 0.1735], ["Ga", 1.0, 0.3333, 0.1735], ["N", 0.0, 0.5, 0.1878], ["N", 0.1667, 0.8333, 0.1878], ["N", 0.0, 0.0, 0.1878], ["N", 0.1667, 0.3333, 0.1878], ["N", 0.3333, 0.6667, 0.1878], ["N", 0.3333, 0.1667, 0.1878], ["N", 0.5, 0.5, 0.1878], ["N", 0.6667, 0.8333, 0.1878], ["N", 0.5, 0.0, 0.1878], ["N", 0.6667, 0.3333, 0.1878], ["N", 0.8333, 0.6667, 0.1878], ["N", 0.8333, 0.1667, 0.1878], ["Ga", 0.0, 0.5, 0.2314], ["Ga", 0.1667, 0.8333, 0.2314], ["Ga", 0.0, 0.0, 0.2314], ["Ga", 0.1667, 0.3333, 0.2314], ["Ga", 0.3333, 0.6667, 0.2314], ["Ga", 0.3333, 0.1667, 0.2314], ["Ga", 0.5, 0.5, 0.2314], ["Ga", 0.6667, 0.8333, 0.2314], ["Ga", 0.5, 0.0, 0.2314], ["Ga", 0.6667, 0.3333, 0.2314], ["Ga", 0.8333, 0.6667, 0.2314], ["Ga", 0.8333, 0.1667, 0.2314], ["N", 0.1667, 0.6667, 0.2457], ["N", 0.3333, 1.0, 0.2457], ["N", 0.1667, 0.1667, 0.2457], ["N", 0.3333, 0.5, 0.2457], ["N", 0.5, 0.8333, 0.2457], ["N", 0.5, 0.3333, 0.2457], ["N", 0.6667, 0.6667, 0.2457], ["N", 0.8333, 1.0, 0.2457], ["N", 0.6667, 0.1667, 0.2457], ["N", 0.8333, 0.5, 0.2457], ["N", 0.0, 0.8333, 0.2457], ["N", 1.0, 0.3333, 0.2457], ["H", 0.3333, 1.0, 0.2684], ["H", 0.1667, 0.1667, 0.2684], ["H", 0.3333, 0.5, 0.2684], ["H", 0.5, 0.8333, 0.2684], ["H", 0.6667, 0.6667, 0.2684], ["H", 0.6667, 0.1667, 0.2684], ["H", 0.8333, 0.5, 0.2684], ["H", 0.0, 0.8333, 0.2684], ["H", 1.0, 0.3333, 0.2684], ["O", 0.1376, 0.2979, 0.6672], ["O", 0.9408, 0.8575, 0.7583], ["O", 0.289, 0.4401, 0.7774], ["O", 0.0314, 0.5114, 0.7218], ["O", 0.7297, 0.678, 0.8609], ["O", 0.1868, 0.6947, 0.9099], ["Si", 0.6773, 0.5372, 0.6785], ["Lu", 0.414, 0.8256, 0.9308], ["O", 0.0281, 0.5286, 0.6664], ["Lu", 0.2731, 0.6059, 0.7363], ["O", 0.8548, 0.0098, 0.7888], ["O", 0.8123, 0.6559, 0.9618], ["Lu", 0.1336, 0.0302, 0.9326], ["O", 0.9813, 0.9519, 0.6679], ["O", 0.9753, 0.3874, 0.8984], ["O", 0.6893, 0.6778, 0.9156], ["O", 0.4226, 0.9955, 0.743], ["Lu", 0.817, 0.3196, 0.9337], ["O", 0.3059, 0.3197, 0.8298], ["Lu", 0.6658, 0.5102, 0.796], ["Si", 0.6898, 0.5743, 0.8889], ["O", 0.2536, 0.5309, 0.8281], ["O", 0.941, 0.128, 0.7149], ["Lu", 0.3656, 0.3691, 0.926], ["Si", 0.337, 0.4591, 0.8125], ["Lu", 0.6252, 0.7571, 0.8357], ["O", 0.4742, 0.9952, 0.9591], ["Si", 0.1611, 0.3091, 0.7592], ["O", 0.6293, 0.8183, 0.6676], ["O", 0.0379, 0.1839, 0.8492], ["Lu", 0.1692, 0.1685, 0.7004], ["O", 0.6464, 0.3106, 0.9576], ["O", 0.3237, 0.6517, 0.9594], ["O", 0.6334, 0.9496, 0.7366], ["O", 0.9839, 0.5049, 0.9574], ["O", 0.9899, 0.8978, 0.8172], ["O", 0.2888, 0.1265, 0.6659], ["O", 0.3953, 0.1906, 0.7183], ["O", 0.4633, 0.6581, 0.7141], ["Si", 0.0285, 0.8513, 0.6849], ["Si", 0.1452, 0.9094, 0.8187], ["Lu", 0.873, 0.1526, 0.8227], ["O", 0.184, 0.1781, 0.7571], ["O", 0.148, 0.7712, 0.8328], ["O", 0.5634, 0.9962, 0.7912], ["Si", 0.6723, 0.659, 0.951], ["O", 0.0532, 0.8594, 0.8988], ["Lu", 0.1194, 0.3876, 0.8641], ["O", 0.4661, 0.1516, 0.8114], ["O", 0.2059, 0.9238, 0.7856], ["O", 0.971, 0.9838, 0.9625], ["O", 0.2268, 0.7463, 0.7091], ["O", 0.1907, 0.3449, 0.9568], ["Lu", 0.3352, 0.9915, 0.6953], ["Lu", 0.4211, 0.2517, 0.8535], ["O", 0.8265, 0.1639, 0.9587], ["O", 0.6761, 0.5277, 0.7136], ["Lu", 0.3568, 0.1423, 0.7653], ["Lu", 0.3037, 0.7348, 0.81], ["O", 0.3303, 0.179, 0.9579], ["Lu", 0.9595, 0.4509, 0.7887], ["O", 0.1794, 0.3755, 0.7261], ["O", 0.4107, 0.9714, 0.8972], ["O", 0.8142, 0.5367, 0.8972], ["O", 0.3523, 0.6446, 0.6628], ["O", 0.6809, 0.1554, 0.8389], ["O", 0.7734, 0.9664, 0.852], ["Lu", 0.975, 0.9813, 0.8655], ["O", 0.6543, 0.3853, 0.6668], ["Si", 0.8799, 0.8766, 0.7883], ["O", 0.5552, 0.3386, 0.7664], ["Si", 0.0714, 0.6305, 0.6957], ["O", 0.0179, 0.2887, 0.7755], ["O", 0.8097, 0.6685, 0.6627], ["O", 0.7545, 0.2446, 0.7868], ["Si", 0.6099, 0.1505, 0.8062], ["O", 0.5012, 0.5618, 0.8128], ["O", 0.7365, 0.7422, 0.7983], ["Lu", 0.9939, 0.6841, 0.9304], ["O", 0.464, 0.8184, 0.8454], ["O", 0.1355, 0.8226, 0.6638], ["O", 0.5321, 0.5458, 0.6664], ["O", 0.324, 0.1796, 0.901], ["O", 0.5373, 0.4316, 0.8903], ["Lu", 0.6862, 0.0257, 0.6901], ["O", 0.1402, 0.8514, 0.9579], ["Lu", 0.0406, 0.7432, 0.7534], ["Si", 0.5054, 0.9242, 0.7579], ["O", 0.7551, 0.2277, 0.7189], ["O", 0.2162, 0.0197, 0.8464], ["O", 0.4135, 0.7639, 0.7683], ["O", 0.2679, 0.4514, 0.8993], ["O", 0.1464, 0.6282, 0.7755], ["Lu", 0.2166, 0.8496, 0.8775], ["O", 0.8721, 0.5758, 0.7792], ["O", 0.671, 0.7977, 0.9631], ["O", 0.8281, 0.1849, 0.6628], ["O", 0.9708, 0.6994, 0.7045], ["O", 0.1272, 0.9523, 0.712], ["Lu", 0.8255, 0.1254, 0.7514], ["O", 0.506, 0.0089, 0.6682], ["O", 0.5266, 0.5181, 0.96], ["O", 0.9509, 0.3845, 0.8342], ["O", 0.9827, 0.0629, 0.9072], ["Lu", 0.6181, 0.32, 0.7225], ["Lu", 0.4818, 0.1524, 0.9288], ["Lu", 0.5963, 0.9945, 0.8733], ["O", 0.6156, 0.9034, 0.9122], ["Lu", 0.1564, 0.495, 0.932], ["O", 0.6671, 0.2141, 0.8983], ["Si", 0.4912, 0.6694, 0.6796], ["Lu", 0.9839, 0.3226, 0.6937], ["O", 0.65, 0.3977, 0.837], ["Lu", 0.7915, 0.3712, 0.8644], ["Lu", 0.8119, 0.99, 0.9358]]}, "structure_after_r2scan": {"lattice_angstrom": [[9.567, 5.524, 0.0], [-9.567, 5.524, 0.0], [0.0, 0.0, 44.896]], "sites_fractional": [["Ga", 0.005, 0.5064, 0.6246], ["Ga", 0.1671, 0.8349, 0.6225], ["Ga", 0.9989, 0.9949, 0.6268], ["Ga", 0.1644, 0.3279, 0.627], ["Ga", 0.3354, 0.6654, 0.6233], ["Ga", 0.3276, 0.1625, 0.6267], ["Ga", 0.4984, 0.5007, 0.6229], ["Ga", 0.6653, 0.833, 0.6245], ["Ga", 0.5019, 0.0023, 0.626], ["Ga", 0.6658, 0.3377, 0.6262], ["Ga", 0.8329, 0.6683, 0.6218], ["Ga", 0.8359, 0.1717, 0.6229], ["N", 0.1709, 0.6696, 0.6101], ["N", 0.336, 0.0007, 0.6107], ["N", 0.1616, 0.1617, 0.6111], ["N", 0.3301, 0.4942, 0.6103], ["N", 0.5014, 0.8365, 0.6103], ["N", 0.4963, 0.332, 0.6115], ["N", 0.6643, 0.6678, 0.6093], ["N", 0.8339, 0.999, 0.6117], ["N", 0.6656, 0.1714, 0.6111], ["N", 0.8351, 0.5001, 0.6106], ["N", 0.9996, 0.8331, 0.6093], ["N", 0.0043, 0.3393, 0.6107], ["Ga", 0.1672, 0.6669, 0.5668], ["Ga", 0.3345, 0.0009, 0.5674], ["Ga", 0.1659, 0.166, 0.5679], ["Ga", 0.3321, 0.4982, 0.5671], ["Ga", 0.5003, 0.8344, 0.5671], ["Ga", 0.499, 0.3324, 0.5676], ["Ga", 0.666, 0.6671, 0.5663], ["Ga", 0.834, 0.9995, 0.5676], ["Ga", 0.6658, 0.1674, 0.5675], ["Ga", 0.8335, 0.4991, 0.5671], ["Ga", 0.0002, 0.8343, 0.5665], ["Ga", 0.0017, 0.3347, 0.5674], ["N", 0.0, 0.5, 0.5528], ["N", 0.1667, 0.8333, 0.5528], ["N", 0.0, 0.0, 0.5528], ["N", 0.1667, 0.3333, 0.5528], ["N", 0.3333, 0.6667, 0.5528], ["N", 0.3333, 0.1667, 0.5528], ["N", 0.5, 0.5, 0.5528], ["N", 0.6667, 0.8333, 0.5528], ["N", 0.5, 0.0, 0.5528], ["N", 0.6667, 0.3333, 0.5528], ["N", 0.8333, 0.6667, 0.5528], ["N", 0.8333, 0.1667, 0.5528], ["Ga", 0.0, 0.5, 0.5093], ["Ga", 0.1667, 0.8333, 0.5093], ["Ga", 0.0, 0.0, 0.5093], ["Ga", 0.1667, 0.3333, 0.5093], ["Ga", 0.3333, 0.6667, 0.5093], ["Ga", 0.3333, 0.1667, 0.5093], ["Ga", 0.5, 0.5, 0.5093], ["Ga", 0.6667, 0.8333, 0.5093], ["Ga", 0.5, 0.0, 0.5093], ["Ga", 0.6667, 0.3333, 0.5093], ["Ga", 0.8333, 0.6667, 0.5093], ["Ga", 0.8333, 0.1667, 0.5093], ["N", 0.1667, 0.6667, 0.495], ["N", 0.3333, 1.0, 0.495], ["N", 0.1667, 0.1667, 0.495], ["N", 0.3333, 0.5, 0.495], ["N", 0.5, 0.8333, 0.495], ["N", 0.5, 0.3333, 0.495], ["N", 0.6667, 0.6667, 0.495], ["N", 0.8333, 1.0, 0.495], ["N", 0.6667, 0.1667, 0.495], ["N", 0.8333, 0.5, 0.495], ["N", 0.0, 0.8333, 0.495], ["N", 1.0, 0.3333, 0.495], ["Ga", 0.1667, 0.6667, 0.4514], ["Ga", 0.3333, 1.0, 0.4514], ["Ga", 0.1667, 0.1667, 0.4514], ["Ga", 0.3333, 0.5, 0.4514], ["Ga", 0.5, 0.8333, 0.4514], ["Ga", 0.5, 0.3333, 0.4514], ["Ga", 0.6667, 0.6667, 0.4514], ["Ga", 0.8333, 1.0, 0.4514], ["Ga", 0.6667, 0.1667, 0.4514], ["Ga", 0.8333, 0.5, 0.4514], ["Ga", 0.0, 0.8333, 0.4514], ["Ga", 1.0, 0.3333, 0.4514], ["N", 0.0, 0.5, 0.4371], ["N", 0.1667, 0.8333, 0.4371], ["N", 0.0, 0.0, 0.4371], ["N", 0.1667, 0.3333, 0.4371], ["N", 0.3333, 0.6667, 0.4371], ["N", 0.3333, 0.1667, 0.4371], ["N", 0.5, 0.5, 0.4371], ["N", 0.6667, 0.8333, 0.4371], ["N", 0.5, 0.0, 0.4371], ["N", 0.6667, 0.3333, 0.4371], ["N", 0.8333, 0.6667, 0.4371], ["N", 0.8333, 0.1667, 0.4371], ["Ga", 0.0, 0.5, 0.3936], ["Ga", 0.1667, 0.8333, 0.3936], ["Ga", 0.0, 0.0, 0.3936], ["Ga", 0.1667, 0.3333, 0.3936], ["Ga", 0.3333, 0.6667, 0.3936], ["Ga", 0.3333, 0.1667, 0.3936], ["Ga", 0.5, 0.5, 0.3936], ["Ga", 0.6667, 0.8333, 0.3936], ["Ga", 0.5, 0.0, 0.3936], ["Ga", 0.6667, 0.3333, 0.3936], ["Ga", 0.8333, 0.6667, 0.3936], ["Ga", 0.8333, 0.1667, 0.3936], ["N", 0.1667, 0.6667, 0.3793], ["N", 0.3333, 1.0, 0.3793], ["N", 0.1667, 0.1667, 0.3793], ["N", 0.3333, 0.5, 0.3793], ["N", 0.5, 0.8333, 0.3793], ["N", 0.5, 0.3333, 0.3793], ["N", 0.6667, 0.6667, 0.3793], ["N", 0.8333, 1.0, 0.3793], ["N", 0.6667, 0.1667, 0.3793], ["N", 0.8333, 0.5, 0.3793], ["N", 0.0, 0.8333, 0.3793], ["N", 1.0, 0.3333, 0.3793], ["H", 0.3333, 1.0, 0.3566], ["H", 0.1667, 0.1667, 0.3566], ["H", 0.3333, 0.5, 0.3566], ["H", 0.5, 0.8333, 0.3566], ["H", 0.6667, 0.6667, 0.3566], ["H", 0.6667, 0.1667, 0.3566], ["H", 0.8333, 0.5, 0.3566], ["H", 0.0, 0.8333, 0.3566], ["H", 1.0, 0.3333, 0.3566], ["Ga", 0.0009, 0.502, 0.9994], ["Ga", 0.1667, 0.839, 0.9983], ["Ga", 0.998, 0.998, 0.0024], ["Ga", 0.1712, 0.3321, 0.9971], ["Ga", 0.3332, 0.6645, 1.0], ["Ga", 0.3334, 0.1679, 0.9989], ["Ga", 0.5003, 0.4992, 0.0019], ["Ga", 0.6667, 0.8305, 0.0041], ["Ga", 0.499, 0.0009, 0.9999], ["Ga", 0.664, 0.3311, 0.9984], ["Ga", 0.837, 0.6659, 0.0039], ["Ga", 0.8337, 0.1677, 0.0003], ["N", 0.1669, 0.67, 0.0132], ["N", 0.333, 0.0018, 0.014], ["N", 0.1674, 0.1673, 0.0141], ["N", 0.3341, 0.4988, 0.0144], ["N", 0.4993, 0.8331, 0.0142], ["N", 0.5003, 0.3328, 0.0141], ["N", 0.6674, 0.6635, 0.0164], ["N", 0.8313, 0.0012, 0.0154], ["N", 0.6665, 0.1667, 0.0141], ["N", 0.8324, 0.4953, 0.0143], ["N", 0.0011, 0.8329, 0.0159], ["N", 0.0044, 0.3355, 0.0127], ["Ga", 0.1664, 0.6676, 0.0571], ["Ga", 0.3328, 0.0003, 0.0573], ["Ga", 0.1677, 0.1679, 0.0574], ["Ga", 0.3328, 0.4994, 0.0577], ["Ga", 0.499, 0.8335, 0.0579], ["Ga", 0.5001, 0.3326, 0.0576], ["Ga", 0.6664, 0.6657, 0.0592], ["Ga", 0.8335, 0.001, 0.0585], ["Ga", 0.6665, 0.1667, 0.0575], ["Ga", 0.833, 0.4981, 0.0578], ["Ga", 0.0011, 0.8337, 0.0586], ["Ga", 0.0015, 0.3339, 0.0569], ["N", 0.0, 0.5, 0.0721], ["N", 0.1667, 0.8333, 0.0721], ["N", 0.0, 0.0, 0.0721], ["N", 0.1667, 0.3333, 0.0721], ["N", 0.3333, 0.6667, 0.0721], ["N", 0.3333, 0.1667, 0.0721], ["N", 0.5, 0.5, 0.0721], ["N", 0.6667, 0.8333, 0.0721], ["N", 0.5, 0.0, 0.0721], ["N", 0.6667, 0.3333, 0.0721], ["N", 0.8333, 0.6667, 0.0721], ["N", 0.8333, 0.1667, 0.0721], ["Ga", 0.0, 0.5, 0.1157], ["Ga", 0.1667, 0.8333, 0.1157], ["Ga", 0.0, 0.0, 0.1157], ["Ga", 0.1667, 0.3333, 0.1157], ["Ga", 0.3333, 0.6667, 0.1157], ["Ga", 0.3333, 0.1667, 0.1157], ["Ga", 0.5, 0.5, 0.1157], ["Ga", 0.6667, 0.8333, 0.1157], ["Ga", 0.5, 0.0, 0.1157], ["Ga", 0.6667, 0.3333, 0.1157], ["Ga", 0.8333, 0.6667, 0.1157], ["Ga", 0.8333, 0.1667, 0.1157], ["N", 0.1667, 0.6667, 0.13], ["N", 0.3333, 1.0, 0.13], ["N", 0.1667, 0.1667, 0.13], ["N", 0.3333, 0.5, 0.13], ["N", 0.5, 0.8333, 0.13], ["N", 0.5, 0.3333, 0.13], ["N", 0.6667, 0.6667, 0.13], ["N", 0.8333, 1.0, 0.13], ["N", 0.6667, 0.1667, 0.13], ["N", 0.8333, 0.5, 0.13], ["N", 0.0, 0.8333, 0.13], ["N", 1.0, 0.3333, 0.13], ["Ga", 0.1667, 0.6667, 0.1735], ["Ga", 0.3333, 1.0, 0.1735], ["Ga", 0.1667, 0.1667, 0.1735], ["Ga", 0.3333, 0.5, 0.1735], ["Ga", 0.5, 0.8333, 0.1735], ["Ga", 0.5, 0.3333, 0.1735], ["Ga", 0.6667, 0.6667, 0.1735], ["Ga", 0.8333, 1.0, 0.1735], ["Ga", 0.6667, 0.1667, 0.1735], ["Ga", 0.8333, 0.5, 0.1735], ["Ga", 0.0, 0.8333, 0.1735], ["Ga", 1.0, 0.3333, 0.1735], ["N", 0.0, 0.5, 0.1878], ["N", 0.1667, 0.8333, 0.1878], ["N", 0.0, 0.0, 0.1878], ["N", 0.1667, 0.3333, 0.1878], ["N", 0.3333, 0.6667, 0.1878], ["N", 0.3333, 0.1667, 0.1878], ["N", 0.5, 0.5, 0.1878], ["N", 0.6667, 0.8333, 0.1878], ["N", 0.5, 0.0, 0.1878], ["N", 0.6667, 0.3333, 0.1878], ["N", 0.8333, 0.6667, 0.1878], ["N", 0.8333, 0.1667, 0.1878], ["Ga", 0.0, 0.5, 0.2314], ["Ga", 0.1667, 0.8333, 0.2314], ["Ga", 0.0, 0.0, 0.2314], ["Ga", 0.1667, 0.3333, 0.2314], ["Ga", 0.3333, 0.6667, 0.2314], ["Ga", 0.3333, 0.1667, 0.2314], ["Ga", 0.5, 0.5, 0.2314], ["Ga", 0.6667, 0.8333, 0.2314], ["Ga", 0.5, 0.0, 0.2314], ["Ga", 0.6667, 0.3333, 0.2314], ["Ga", 0.8333, 0.6667, 0.2314], ["Ga", 0.8333, 0.1667, 0.2314], ["N", 0.1667, 0.6667, 0.2457], ["N", 0.3333, 1.0, 0.2457], ["N", 0.1667, 0.1667, 0.2457], ["N", 0.3333, 0.5, 0.2457], ["N", 0.5, 0.8333, 0.2457], ["N", 0.5, 0.3333, 0.2457], ["N", 0.6667, 0.6667, 0.2457], ["N", 0.8333, 1.0, 0.2457], ["N", 0.6667, 0.1667, 0.2457], ["N", 0.8333, 0.5, 0.2457], ["N", 0.0, 0.8333, 0.2457], ["N", 1.0, 0.3333, 0.2457], ["H", 0.3333, 1.0, 0.2684], ["H", 0.1667, 0.1667, 0.2684], ["H", 0.3333, 0.5, 0.2684], ["H", 0.5, 0.8333, 0.2684], ["H", 0.6667, 0.6667, 0.2684], ["H", 0.6667, 0.1667, 0.2684], ["H", 0.8333, 0.5, 0.2684], ["H", 0.0, 0.8333, 0.2684], ["H", 1.0, 0.3333, 0.2684], ["O", 0.1474, 0.301, 0.6672], ["O", 0.9573, 0.8591, 0.7589], ["O", 0.3068, 0.4414, 0.7786], ["O", 0.0425, 0.512, 0.7214], ["O", 0.7571, 0.7049, 0.8622], ["O", 0.1973, 0.6981, 0.9101], ["Si", 0.6824, 0.537, 0.6782], ["Lu", 0.425, 0.8274, 0.9304], ["O", 0.0344, 0.5298, 0.6661], ["Lu", 0.2857, 0.6084, 0.7364], ["O", 0.8685, 0.0127, 0.7882], ["O", 0.8223, 0.6596, 0.9622], ["Lu", 0.1415, 0.0342, 0.9321], ["O", 0.9891, 0.951, 0.6678], ["O", 0.9869, 0.3882, 0.8982], ["O", 0.7061, 0.6872, 0.9161], ["O", 0.4385, 0.9956, 0.7418], ["Lu", 0.8267, 0.3224, 0.9334], ["O", 0.3091, 0.3293, 0.834], ["Lu", 0.683, 0.5146, 0.7954], ["Si", 0.7078, 0.5883, 0.8883], ["O", 0.2691, 0.5415, 0.8279], ["O", 0.9605, 0.1352, 0.7152], ["Lu", 0.3801, 0.3762, 0.9253], ["Si", 0.3503, 0.4649, 0.8139], ["Lu", 0.6321, 0.7593, 0.8351], ["O", 0.4827, 0.9954, 0.9591], ["Si", 0.179, 0.3129, 0.76], ["O", 0.6364, 0.8206, 0.6668], ["O", 0.0403, 0.1725, 0.8499], ["Lu", 0.1832, 0.1746, 0.7011], ["O", 0.6557, 0.3141, 0.9574], ["O", 0.3313, 0.655, 0.9595], ["O", 0.6512, 0.9521, 0.7372], ["O", 0.9927, 0.5073, 0.9571], ["O", 0.0078, 0.9079, 0.8174], ["O", 0.2993, 0.13, 0.666], ["O", 0.41, 0.1931, 0.7183], ["O", 0.4763, 0.6651, 0.7138], ["Si", 0.0403, 0.8549, 0.685], ["Si", 0.1614, 0.916, 0.8188], ["Lu", 0.8833, 0.1523, 0.8227], ["O", 0.2013, 0.1813, 0.758], ["O", 0.1537, 0.7722, 0.8327], ["O", 0.574, 0.0036, 0.7909], ["Si", 0.6834, 0.6637, 0.9512], ["O", 0.0643, 0.863, 0.8984], ["Lu", 0.135, 0.3811, 0.8631], ["O", 0.4842, 0.1658, 0.8109], ["O", 0.2247, 0.9263, 0.7859], ["O", 0.9809, 0.9911, 0.9626], ["O", 0.2362, 0.7475, 0.709], ["O", 0.2014, 0.3485, 0.9566], ["Lu", 0.3458, 0.9937, 0.6955], ["Lu", 0.4376, 0.2618, 0.8537], ["O", 0.8318, 0.1662, 0.9588], ["O", 0.6836, 0.5291, 0.7132], ["Lu", 0.3731, 0.1444, 0.7652], ["Lu", 0.3154, 0.7443, 0.8096], ["O", 0.3383, 0.181, 0.9577], ["Lu", 0.9772, 0.4543, 0.7895], ["O", 0.1981, 0.3799, 0.7268], ["O", 0.421, 0.9746, 0.8976], ["O", 0.8286, 0.5461, 0.8966], ["O", 0.36, 0.6467, 0.6627], ["O", 0.6938, 0.1638, 0.8386], ["O", 0.7746, 0.9676, 0.8512], ["Lu", 0.9628, 0.9633, 0.8661], ["O", 0.659, 0.3853, 0.6662], ["Si", 0.8952, 0.8808, 0.7885], ["O", 0.5722, 0.3423, 0.7659], ["Si", 0.0808, 0.6314, 0.6955], ["O", 0.0348, 0.2922, 0.7757], ["O", 0.8148, 0.6672, 0.6623], ["O", 0.7711, 0.2502, 0.7864], ["Si", 0.6254, 0.1596, 0.8057], ["O", 0.5162, 0.558, 0.8145], ["O", 0.7516, 0.7466, 0.7988], ["Lu", 0.0046, 0.6878, 0.93], ["O", 0.4727, 0.825, 0.845], ["O", 0.1474, 0.8275, 0.6636], ["O", 0.5382, 0.5472, 0.6662], ["O", 0.3432, 0.1902, 0.9006], ["O", 0.5523, 0.4503, 0.8888], ["Lu", 0.6911, 0.0258, 0.6903], ["O", 0.1455, 0.8559, 0.9579], ["Lu", 0.0565, 0.7454, 0.7533], ["Si", 0.5217, 0.9273, 0.7579], ["O", 0.768, 0.2284, 0.7179], ["O", 0.244, 0.0275, 0.8454], ["O", 0.4298, 0.7671, 0.7685], ["O", 0.2811, 0.4571, 0.8991], ["O", 0.1618, 0.6317, 0.7749], ["Lu", 0.2282, 0.853, 0.8771], ["O", 0.8889, 0.5784, 0.7789], ["O", 0.6788, 0.8011, 0.9632], ["O", 0.8366, 0.181, 0.6628], ["O", 0.9817, 0.7023, 0.7042], ["O", 0.1397, 0.9565, 0.7119], ["Lu", 0.843, 0.1311, 0.7512], ["O", 0.5133, 0.0092, 0.6676], ["O", 0.537, 0.5226, 0.9597], ["O", 0.9684, 0.3855, 0.8347], ["O", 0.986, 0.0584, 0.9069], ["Lu", 0.6324, 0.3228, 0.7223], ["Lu", 0.4914, 0.1537, 0.9288], ["Lu", 0.6056, 0.0006, 0.8728], ["O", 0.627, 0.9082, 0.9115], ["Lu", 0.1661, 0.4976, 0.9312], ["O", 0.6761, 0.2207, 0.8979], ["Si", 0.4998, 0.6723, 0.6793], ["Lu", 0.9929, 0.3234, 0.6936], ["O", 0.6711, 0.4108, 0.8371], ["Lu", 0.809, 0.3774, 0.8643], ["Lu", 0.8192, 0.9926, 0.936]]}, "definitions": "The barrier for holes is the channel's valence edge less the insulator's, and that for electrons is the insulator's conduction edge less the channel's. By our own rule, the glass's valence edge passes over one filled level for every 20 anions, which in oxides usually puts it 0.2 to 0.7 eV under the highest, and with nitrogen can put it further. Its conduction edge passes over up to as many empty levels that are spread over fewer than ten atoms.", "run_times": ["r²SCAN and HSE06 on the channel's crystal (4 atoms): 11 s on 16 vCPUs (Intel Xeon).", "melt, quench and vibrations of the glass with PET-MAD, 6 runs (106 atoms): 915 to 2,769 s each on 4 vCPUs (AMD EPYC, Intel Xeon).", "r²SCAN relaxation of the glass in the DFT code, 6 runs (106 atoms): 252 to 762 s each on 16 vCPUs (AMD EPYC, Intel Xeon).", "levels of the glass in the DFT code, once with HSE06 and twice with dielectric-dependent PBE0, 6 runs (106 atoms): 599 to 794 s each on 16 vCPUs (Intel Xeon).", "melt and quench of the insulator on the channel with PET-MAD, 10 runs (283 atoms): 1,210 to 1,611 s each on 16 vCPUs (AMD EPYC).", "r²SCAN relaxation of the stack in the DFT code, 10 runs (373 atoms): 487 to 1,482 s each on 16 vCPUs (AMD EPYC, Intel Xeon)."]}